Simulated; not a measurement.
{"formula": "Pt2GaSe3", "space_group": "P-3m1", "property": "orbital make-up of the electronic states", "method": {"name": "r²SCAN+rVV10, with Löwdin's projections of the states", "program": "our DFT code", "known_error": "In our tests on 61 crystals, our DFT code and VASP agreed within 0.05 eV on a centre and 1 point on a share nine times in ten, but another choice of orbitals often changes a share by 10 to 60% of itself, and typically moves a centre by 0.1 eV, or by 0.3 for an early metal's d and 0.7 for a metal's p."}, "notes": ["Our DFT code projects the states on free atoms' orbitals, made orthogonal by Löwdin's method, and our own script averages over energy, so counts and shares are approximate.", "A shell's centre is the mean energy of the middle 80% of its filled states, over all its element's atoms, and its marks are the means around their 10% and 90% points. Its count includes its share of the bonds, so a formally empty shell has one too.", "Energies are from the Fermi level, and states are counted down to −12 eV, or −17 for Ga 4s, Ga 4p and Se 4p. A shell may have gaps between its marks, so its centre is a mean and needn't be a level. Weight in a distant band can pull a mark far out, and the centre too.", "Densities of states are of both spins, and are converged to about 5%, except beside narrow peaks and in dips. Those at the Fermi level are averaged over about 0.1 eV, so beside a steep edge they take in its tail.", "The rest of the states lies in shells that aren't named, such as most elements' outer s, or in no orbital, as between the atoms. Most metals' empty p shells aren't projected on, so their neighbours' counts and shares take in part of that weight.", "These states are calculated without spin–orbit coupling, which would split Pt 5d and Se 4p."], "structure": {"cell": {"a": 7.44, "c": 4.988}, "sites": [["Pt", "1a", 0, 0, 0], ["Pt", "3e", 0.5, 0, 0], ["Ga", "2d", "1/3", "2/3", 0.3121], ["Se", "6i", 0.1715, 0.8285, 0.744]], "relaxed_in": "r²SCAN+rVV10", "starting_structure": "a calculated one from the Alexandria database"}, "values": {"filled_shells": {"Pt 5d": {"electrons_per_atom": 8.6, "centre_eV": -4.34, "lower_mark_eV": -6.5, "upper_mark_eV": -2.4}, "Ga 4s": {"electrons_per_atom": 1.6, "centre_eV": -5.7, "lower_mark_eV": -8.2, "upper_mark_eV": -1.1}, "Ga 4p": {"electrons_per_atom": 1.5, "centre_eV": null, "lower_mark_eV": null, "upper_mark_eV": -1.3}, "Se 4p": {"electrons_per_atom": 4.3, "centre_eV": -4.49, "lower_mark_eV": -7.3, "upper_mark_eV": -1.8}}, "states_at_the_fermi_level_per_eV_per_atom": 0.21, "mean_states_per_eV_per_atom_in_ranges_from_the_fermi_level": {"−1.5 to 0 eV": 0.18, "−0.3 to 0 eV": 0.095, "0 to 0.3 eV": 0.4, "0 to 1.5 eV": 0.48}, "shares_at_the_fermi_level_percent": {"Se 4p": 33, "Pt 5d": 27, "Ga 4p": 24, "Ga 4s": 6, "the rest": 11}, "states_at_the_fermi_level_per_eV_per_atom_of_its_element": {"Pt 5d": 0.17, "Ga 4s": 0.078, "Ga 4p": 0.3, "Se 4p": 0.14}}, "ground_state": {"method": "r²SCAN+rVV10", "program": "our DFT code", "energy_above_hull_meV_per_atom": 73, "magnetic_order": "none"}, "notes_on_the_results": {"notes": ["Part of Ga 4p lies far down, among the s bands, which pull its lower mark down to −13.3 eV, and can pull its centre too, which comes out at −4.98 eV, so neither is given as a value.", "Within 1.5 eV of the Fermi level the density of states, per eV and atom and averaged over about 0.1 eV, is highest (0.58) at +1.00 eV. Within 1.5 eV of the Fermi level it is lowest (0.088) at −0.15 eV."]}, "run_times": {"this_property": ["Our DFT code, r²SCAN+rVV10 single point with density of states (12 atoms, 252 k-points, 1,300-point k-mesh for the density of states): 24 s on 16 vCPUs (AMD EPYC)."]}}